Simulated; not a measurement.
{"material": "amorphous SiO₂/largely crystalline HfO₂ with an oxide layer of 75% Y and 25% Lu", "family": "dipole layers between amorphous silica and largely crystalline hafnia", "design": {"dopant": "Y", "codopant": "Lu", "share": 25}, "added_cations_1e14_per_cm2": {"Lu": 1.81, "Y": 5.44}, "method": "Learned potentials made this structure. NEP89 quenched the two films, and PET-MAD relaxed them, and then, with every mass set to 25 u, melted the middle of the stack at 5000 K, held it at 3200 K for 4.5 ps, cooled it to 1400 K in 9 ps and then to 100 K, and relaxed it. r²SCAN at 500 eV (PAW, Γ point, dipole correction) then relaxed it for up to 12 steps, towards 0.12 eV/Å. Atoms tagged 0 stayed where the potentials put them, and those tagged 2 moved as one body. The undoped stacks' and crystalline oxides' values were calculated beforehand in the DFT code, with the same PAW files. A threshold shift is the vacuum step of a blank, which is the same stack with a layer of HfO₂, less this stack's.", "check_against_measurements": "This method missed its check: for six elements, differences between mean shifts were 0.32 V off, where 0.25 was allowed and predicting no change gives 0.44. That supports a large change's direction, and not its size. The other quantities are unchecked. No measured shift was compared for Lu. Measured with Y alone, in other stacks: −0.14 V for 0.1 nm of its oxide, and −0.22 V for 0.7 nm (Zheng et al., IEEE Transactions on Electron Devices, 2022).", "limits": "There is no silicon channel, gate metal or fixed charge, and the layer was put at the interface by hand. The potentials have no explicit long-range electrostatics. PET-MAD's energies favour large dipoles more than r²SCAN's do, so it probably exaggerates differences between layers. The slab's free faces can set its gap. The melt's height is fixed by an assumed volume for each oxide, which the added thickness mostly repeats.", "note": "This is one small glass. Its step scatters from glass to glass by 0.6 to 1.2 V, depending on the layer, so only the mean of many is a prediction. A state's shares are as the DFT code divides it among the atoms, and another division would give other shares.", "zero_of_the_shifts": "The blank only adds HfO₂ to HfO₂, which should shift nothing, yet its vacuum step lies 0.26 ± 0.05 V from that of the stack with no layer, for an unknown cause. So the zero of these shifts is unsure by about that much, and those from the blank were mostly more negative than the measured ones.", "threshold_shift_of_all_cells_V": {"mean": -0.288, "standard_error": 0.077, "cells": 128, "mean_from_the_stack_with_no_layer": -0.024}, "r2SCAN": {"vacuum_step_hafnia_less_silica_eV": -1.201, "slab_gap_eV": 4.252, "highest_filled_state_shares": {"Si": 0.01, "O": 0.94, "Hf": 0.01, "Y": 0.03, "Lu": 0.02}, "lowest_empty_state_shares": {"Si": 0.0, "O": 0.4, "Hf": 0.6, "Y": 0.0, "Lu": 0.0}, "threshold_shift_V": -0.82, "largest_force_left_eV_per_angstrom": 1.211, "dopants": {"Lu": {"effective_coordination_number": 4.68, "oxygen_bond_angstrom": 2.196, "share_of_its_oxygens_on_Si": 0.4, "share_of_its_oxygens_on_Hf": 0.5}, "Y": {"effective_coordination_number": 5.23, "oxygen_bond_angstrom": 2.246, "share_of_its_oxygens_on_Si": 0.33, "share_of_its_oxygens_on_Hf": 0.52}}, "Si_O_Si_bridges": 42, "oxygens_on_one_Si": 12, "O_O_bonds": 0}, "structure_from_the_learned_potentials": {"cell_angstrom": [10.5, 10.5, 29.0], "elements": "Si O O Si O O Si O O O O O O O O O O O Si Si O Si O O O O Si Si O O Si O O Si Si O Si O Si Si O O O O Si Si O O O O O O O Si Si O O O Si Si Si O O Si O O O Si O O O Si O Hf Hf O Hf O O O Hf O O Hf O O O O O O Hf Hf Hf O O O O Hf O Hf Hf O O Hf Hf O O Hf O Hf Hf O Hf O Hf O Hf O O O O O Hf O O Hf O O O Hf O O O O O O O O O O O Hf O Hf Y O O Y Lu O O Y Y O O O Lu Y O O O O O Y", "tags": "11011001011100100110111101100100010001010000011110010010001101101000101011122212211221222112121122221112122112222112111122112212112121122122111211111111111111111111", "positions_angstrom": [[4.528, 9.674, 11.364], [3.41, 6.688, 9.725], [6.627, 9.704, 5.339], [9.845, 1.481, 11.953], [5.238, 5.637, 11.262], [6.718, 4.893, 7.533], [4.509, 2.993, 8.246], [5.88, 2.936, 9.107], [7.6, 8.615, 7.631], [9.297, 7.362, 9.236], [9.751, 4.015, 16.288], [9.969, 2.013, 10.403], [5.556, 5.339, 5.196], [1.045, 4.351, 5.856], [4.357, 9.767, 9.755], [8.348, 3.036, 8.196], [1.243, 9.675, 5.47], [7.519, 4.685, 10.122], [3.916, 6.634, 11.249], [0.204, 8.68, 6.246], [8.568, 0.496, 12.14], [8.094, 7.041, 13.482], [3.294, 10.499, 11.95], [1.155, 8.225, 10.423], [4.457, 6.346, 7.315], [9.451, 0.395, 16.273], [6.458, 2.279, 16.818], [7.862, 9.688, 6.416], [9.864, 2.401, 6.159], [2.979, 6.102, 12.427], [4.021, 10.445, 8.355], [7.293, 3.114, 5.748], [2.915, 6.08, 5.222], [0.806, 2.874, 9.863], [3.371, 5.82, 8.378], [4.822, 3.277, 6.666], [7.117, 3.914, 8.776], [0.758, 0.743, 12.364], [1.555, 5.878, 6.112], [7.616, 9.749, 11.787], [3.652, 4.265, 8.795], [3.831, 10.454, 5.235], [1.917, 5.953, 7.693], [3.85, 1.557, 8.445], [6.113, 4.17, 6.194], [2.26, 1.251, 11.882], [7.998, 9.36, 10.237], [7.65, 6.092, 12.197], [2.599, 9.117, 17.9], [1.891, 1.73, 6.088], [5.171, 9.845, 7.374], [2.029, 1.89, 10.376], [8.015, 0.734, 6.904], [0.844, 2.901, 6.592], [6.774, 5.92, 10.856], [9.223, 9.119, 5.738], [2.683, 10.059, 7.52], [0.941, 3.118, 8.206], [0.212, 8.139, 9.245], [7.854, 8.155, 9.164], [2.395, 0.167, 6.033], [6.033, 10.129, 11.792], [7.937, 8.573, 12.892], [8.362, 2.306, 6.725], [4.384, 8.102, 11.803], [4.749, 7.971, 5.316], [0.517, 7.113, 5.854], [4.431, 6.442, 5.701], [6.747, 7.154, 9.792], [0.293, 8.938, 7.853], [0.746, 4.244, 10.719], [5.069, 9.499, 5.775], [2.678, 2.435, 18.12], [6.545, 2.212, 19.75], [9.236, 4.046, 18.231], [3.74, 9.226, 21.985], [4.857, 7.478, 22.274], [6.222, 0.475, 23.746], [4.581, 5.346, 14.826], [3.738, 5.731, 21.986], [4.855, 0.477, 22.271], [2.392, 4.034, 20.075], [10.456, 9.304, 18.262], [7.521, 9.22, 23.375], [3.74, 2.229, 21.984], [7.142, 6.9, 14.803], [8.99, 5.724, 21.986], [6.266, 2.221, 21.788], [8.665, 0.471, 23.796], [9.562, 6.405, 13.739], [3.89, 7.537, 18.304], [2.272, 9.225, 23.378], [1.291, 5.79, 19.699], [3.416, 3.979, 23.798], [10.488, 5.784, 18.12], [5.133, 3.937, 20.187], [8.665, 3.969, 23.795], [4.855, 3.98, 22.272], [8.67, 7.473, 23.802], [7.517, 2.22, 23.372], [6.074, 5.628, 16.091], [5.142, 0.56, 20.083], [2.393, 0.477, 19.787], [2.269, 2.227, 23.374], [3.79, 4.011, 18.645], [0.973, 3.977, 23.748], [8.992, 9.22, 21.985], [9.161, 0.461, 18.275], [2.768, 5.715, 18.116], [10.109, 7.472, 22.277], [10.105, 3.972, 22.272], [1.02, 9.216, 21.794], [7.52, 5.721, 23.375], [10.38, 0.507, 20.134], [6.533, 9.253, 19.633], [3.421, 7.479, 23.804], [1.249, 2.23, 19.668], [7.632, 7.462, 19.831], [7.677, 3.964, 19.738], [5.208, 9.294, 18.111], [6.268, 9.219, 21.79], [6.228, 7.473, 23.748], [1.335, 9.247, 19.723], [10.351, 2.213, 18.178], [6.223, 3.975, 23.746], [2.269, 5.728, 23.378], [5.108, 7.412, 19.982], [1.016, 2.221, 21.79], [7.872, 5.796, 17.852], [9.143, 7.515, 18.313], [6.268, 5.722, 21.79], [9.683, 2.695, 13.043], [1.018, 5.721, 21.792], [4.891, 9.23, 14.544], [10.378, 4.015, 20.046], [3.416, 0.478, 23.796], [8.989, 2.22, 21.982], [7.86, 9.206, 18.002], [0.978, 7.472, 23.753], [0.974, 0.477, 23.747], [7.672, 0.518, 19.779], [6.602, 5.71, 19.631], [10.37, 7.462, 20.102], [10.106, 0.471, 22.272], [0.022, 2.098, 15.408], [6.473, 3.639, 15.984], [9.646, 7.707, 16.38], [3.176, 4.26, 13.559], [3.805, 0.53, 18.204], [5.295, 2.432, 18.049], [1.144, 4.511, 14.149], [3.766, 7.521, 14.414], [6.324, 9.208, 15.983], [6.147, 0.874, 16.178], [5.325, 5.38, 18.054], [1.842, 7.555, 15.351], [10.298, 4.671, 12.548], [0.256, 5.991, 15.696], [2.883, 2.37, 12.818], [4.945, 7.337, 16.486], [1.619, 0.799, 15.73], [2.426, 7.51, 19.884], [7.787, 2.242, 17.825], [0.85, 9.374, 16.189]]}, "structure_after_r2SCAN": {"cell_angstrom": [10.5, 10.5, 29.0], "elements": "Si O O Si O O Si O O O O O O O O O O O Si Si O Si O O O O Si Si O O Si O O Si Si O Si O Si Si O O O O Si Si O O O O O O O Si Si O O O Si Si Si O O Si O O O Si O O O Si O Hf Hf O Hf O O O Hf O O Hf O O O O O O Hf Hf Hf O O O O Hf O Hf Hf O O Hf Hf O O Hf O Hf Hf O Hf O Hf O Hf O O O O O Hf O O Hf O O O Hf O O O O O O O O O O O Hf O Hf Y O O Y Lu O O Y Y O O O Lu Y O O O O O Y", "tags": "11011001011100100110111101100100010001010000011110010010001101101000101011122212211221222112121122221112122112222112111122112212112121122122111211111111111111111111", "positions_angstrom": [[4.549, 9.98, 11.543], [3.406, 6.848, 9.584], [6.627, 9.704, 5.339], [9.812, 1.941, 11.921], [5.174, 5.809, 11.198], [6.718, 4.893, 7.533], [4.509, 2.993, 8.246], [5.88, 2.948, 9.115], [7.6, 8.615, 7.631], [9.272, 7.47, 9.343], [9.462, 4.992, 15.642], [9.984, 2.351, 10.359], [5.556, 5.339, 5.196], [1.045, 4.351, 5.856], [4.298, 9.912, 9.828], [8.348, 3.036, 8.196], [1.243, 9.675, 5.47], [7.442, 4.815, 10.076], [3.894, 6.87, 11.089], [0.204, 8.68, 6.246], [8.505, 0.994, 11.995], [8.111, 7.552, 13.121], [3.082, 10.704, 11.839], [1.111, 8.271, 10.493], [4.457, 6.346, 7.315], [9.326, 1.397, 15.544], [6.048, 3.21, 16.032], [7.862, 9.688, 6.416], [9.864, 2.401, 6.159], [2.822, 6.384, 12.169], [4.021, 10.445, 8.355], [7.293, 3.114, 5.748], [2.915, 6.08, 5.222], [0.84, 3.12, 9.826], [3.371, 5.82, 8.378], [4.822, 3.277, 6.666], [7.117, 3.914, 8.776], [0.673, 1.165, 12.454], [1.555, 5.878, 6.112], [7.643, 10.241, 11.45], [3.652, 4.265, 8.795], [3.831, 10.454, 5.235], [1.917, 5.953, 7.693], [3.85, 1.557, 8.445], [6.113, 4.17, 6.194], [2.215, 1.555, 11.905], [8.108, 9.718, 9.967], [7.608, 6.372, 12.08], [2.165, 9.988, 17.121], [1.891, 1.73, 6.088], [5.171, 9.845, 7.374], [2.033, 2.179, 10.407], [8.015, 0.734, 6.904], [0.844, 2.901, 6.592], [6.721, 6.089, 10.778], [9.223, 9.119, 5.738], [2.683, 10.059, 7.52], [0.941, 3.118, 8.206], [0.201, 8.217, 9.284], [7.87, 8.325, 9.173], [2.395, 0.167, 6.033], [6.093, 10.628, 11.385], [7.984, 9.018, 12.458], [8.362, 2.306, 6.725], [4.407, 8.289, 11.657], [4.749, 7.971, 5.316], [0.517, 7.113, 5.854], [4.431, 6.442, 5.701], [6.717, 7.386, 9.801], [0.293, 8.938, 7.853], [0.831, 4.584, 10.503], [5.069, 9.499, 5.775], [2.164, 3.63, 17.2], [6.092, 3.149, 18.969], [8.848, 5.036, 17.532], [3.395, 10.266, 21.208], [4.512, 8.518, 21.497], [5.878, 1.515, 22.969], [4.209, 6.147, 14.538], [3.394, 6.771, 21.209], [4.51, 1.517, 21.494], [2.049, 5.066, 19.309], [10.071, 10.273, 17.504], [7.176, 10.26, 22.598], [3.395, 3.269, 21.207], [7.067, 7.598, 14.349], [8.646, 6.764, 21.209], [5.922, 3.261, 21.011], [8.32, 1.511, 23.02], [9.624, 7.023, 13.323], [3.551, 8.552, 17.538], [1.927, 10.265, 22.602], [0.949, 6.831, 18.968], [3.071, 5.019, 23.021], [10.062, 6.764, 17.477], [4.75, 4.935, 19.4], [8.32, 5.009, 23.019], [4.51, 5.02, 21.495], [8.325, 8.513, 23.026], [7.172, 3.26, 22.595], [5.872, 6.545, 15.567], [4.83, 1.562, 19.364], [2.025, 1.536, 18.825], [1.925, 3.267, 22.597], [3.393, 5.063, 17.851], [0.629, 5.017, 22.971], [8.647, 10.26, 21.208], [8.817, 1.428, 17.517], [2.322, 6.752, 17.28], [9.764, 8.512, 21.5], [9.76, 5.012, 21.496], [0.676, 10.256, 21.018], [7.175, 6.761, 22.598], [10.041, 1.521, 19.351], [6.089, 10.326, 18.828], [3.076, 8.519, 23.028], [0.896, 3.26, 18.908], [7.259, 8.512, 19.023], [7.27, 4.934, 18.944], [4.757, 10.385, 17.284], [5.923, 10.259, 21.014], [5.883, 8.513, 22.971], [0.994, 10.267, 18.938], [9.966, 3.205, 17.438], [5.879, 5.015, 22.969], [1.924, 6.768, 22.601], [4.754, 8.503, 19.219], [0.672, 3.261, 21.013], [7.468, 6.761, 17.115], [8.793, 8.535, 17.558], [5.923, 6.762, 21.013], [9.706, 3.283, 12.852], [0.673, 6.761, 21.015], [4.823, 9.879, 13.454], [10.018, 5.002, 19.305], [3.071, 1.518, 23.019], [8.644, 3.26, 21.205], [7.455, 10.217, 17.12], [0.633, 8.512, 22.976], [0.629, 1.517, 22.97], [7.331, 1.493, 19.009], [6.247, 6.729, 18.927], [10.032, 8.502, 19.335], [9.761, 1.511, 21.496], [0.089, 3.15, 15.118], [6.206, 4.574, 15.214], [9.444, 8.571, 15.665], [3.216, 4.645, 13.384], [3.153, 1.559, 16.976], [4.852, 3.439, 17.21], [1.166, 4.997, 13.963], [3.492, 8.173, 13.785], [5.972, 10.183, 15.215], [5.636, 1.858, 15.302], [4.896, 6.507, 17.41], [1.634, 8.474, 14.717], [10.408, 5.245, 12.262], [0.254, 6.834, 15.272], [2.882, 2.669, 12.833], [4.728, 8.388, 15.729], [1.675, 1.611, 15.473], [2.106, 8.518, 19.155], [7.354, 3.1, 17.044], [0.47, 10.261, 15.359]]}, "run_times": ["melt and quench of 2 cells with the learned potential PET-MAD, 64 runs (164 atoms): 2,551 to 5,134 s each on 4 vCPUs (AMD EPYC, Intel Xeon).", "r²SCAN relaxation, 128 runs (164 atoms): 140 to 786 s each on 16 vCPUs (AMD EPYC, Intel Xeon).", "HSE06 single point, 4 runs (164 atoms): 558 to 772 s each on 16 vCPUs (AMD EPYC)."]}